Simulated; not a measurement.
{"formula": "AgGa6Al2", "space_group": "P-6m2", "property": "optical response and colour of a metal", "method": {"name": "r²SCAN", "program": "dft", "known_error": "In our tests on 21 metals, its reflectance near 633 nm missed the measured one by 4 percentage points in the median, but by 19 to 28 in copper, TiN and AuAl₂, and in an earlier test by 38 in VN."}, "notes": ["The spectrum is that of independent particles, without local fields or spin–orbit coupling. The free electrons' damping isn't calculated, but taken as 0.1 eV. The transitions between bands are smeared by 0.1 eV, and their lifetimes, which would smooth peaks and dips, are left out.", "A reflectance is a flat surface's at normal incidence, and the colour is that of its mirror reflection in daylight. They and ε are means over polarisations. The film is free-standing and has that mean ε, and the sunlight is AM1.5G. The sphere is far smaller than the wavelength, and a value for a range is a mean over photon energy.", "The lowest plasmon is taken as the first energy at which ε₁ rises through zero with an ε₂ under 2, or under 5 if that zero is sharp. The strongest peak of energy loss can lie far higher. Over 8 eV ε₁ often grazes zero, so the plasmon can be many eV wide, and another zero could have counted. Its energy hasn't been tested against measurement."], "structure": {"cell": {"a": 2.893, "c": 21.469}, "sites": [["Ag", "1a", 0, 0, 0], ["Ga", "2g", 0, 0, 0.2232], ["Ga", "2g", 0, 0, 0.4388], ["Ga", "2h", "1/3", "2/3", 0.1105], ["Al", "2h", "1/3", "2/3", 0.3325]], "relaxed_in": "r²SCAN", "starting_structure": "a calculated one from the Alexandria database"}, "values": {"unscreened_plasma_energy_of_free_electrons_eV": 9.9, "polarisation_of_plasmon_and_onset": "none, as they are those of the mean ε", "lowest_plasmon_eV": 13.65, "interband_onset_eV": null, "reflectance_percent": {"450 nm": 93, "550 nm": 93, "633 nm": 93, "650 nm": 93}, "permittivity_at_633_nm": {"ε1": -58, "ε2": 17}, "interband_ε2": {"0.5 eV": 314, "0.75 eV": 116, "1 eV": 75, "1.25 eV": 53, "1.5 eV": 34, "2 eV": 14, "3 eV": 4.0, "5 eV": 1.1}, "plasmonic_quality_−ε1/ε2_at_633_nm": 3.4, "colour_CIELAB": {"L*": 97, "a*": 0, "b*": 0, "C*": 0}, "sunlight_absorbed_by_an_opaque_piece_percent": 7, "daylight_through_a_10_nm_film_percent": 9, "width_of_hyperbolic_range_eV": 0.0, "absorption_of_a_small_sphere_in_water_um2_per_um3": {"400 to 700 nm": 1.9, "700 to 1350 nm": 0.59}, "mean_interband_ε2_from_800_to_2500_nm": 98}, "ground_state": {"method": "r²SCAN", "program": "dft", "energy_above_hull_meV_per_atom": 124, "magnetic_order": "none"}, "notes_on_the_results": {"notes": ["The free electrons' plasma energy is 9.90 eV (9.9 across c and 10.0 along c). With the transitions between bands, the lowest plasmon lies at 13.65 eV, where the mean ε₁ rises through zero and ε₂, with the free electrons' part, is 0.24.", "The mean ε₂ of the transitions between bands is already over 1 at 0.3 eV, the lowest energy that is looked at, so no onset is given. A clear window, in which it stays under 1 just above the plasmon, is looked for only where the plasmon lies under 5 eV.", "At 633 nm, depending on the polarisation, it reflects 94% across c and 91% along c, a contrast of 3 points.", "The absorption of a small sphere of it in water has no strong, clear peak between 0.5 and 5 eV, but rises to 37 μm² per μm³ by 5 eV. The sphere's plasmon needs ε₁ near −3.5 and a small ε₂."]}, "run_times": {"this_property": ["r²SCAN single point with independent-particle optics (9 atoms, 450 k-points, 103 bands, k·p interpolation between the k-points): 2.3 min on 4 vCPUs (AMD EPYC)."]}}